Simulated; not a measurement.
{"formula": "SnSeS", "space_group": "P6_3mc", "property": "effective masses", "method": {"name": "r²SCAN+rVV10 without spin–orbit coupling or phonons, as the bare bands' conductivity masses, averaged over each edge's carriers at 300 K", "program": "The DFT code and BoltzTraP2 26.3.1", "known_error": "In our tests against HSE06 with spin–orbit coupling, r²SCAN's mean masses were 8% off for the electrons of 12 semiconductors and 13% off for the holes of nine, which were mostly too light."}, "notes": ["A carrier's mass is the harmonic mean over directions.", "The distance to the next band is the least at one k-point, among the states within 0.1 eV of the edge.", "Spin–orbit coupling on its heavy atoms can change the masses markedly.", "Coordinates of k are in the reciprocal axes of the conventional cell.", "The remaining notes are on the crystal's structure and ground state.", "With spin–orbit coupling a gap in r²SCAN+rVV10 is usually too narrow, so it needn't be nearer the real one than the gap without."], "caution": "The crystal's structure or ground state is in some doubt; see the notes after the results.", "values": {"electron_mass_mₑ": 0.35, "electron_masses_by_direction_mₑ": {"in the ab plane": 0.31, "along c": 0.47}, "electron_density_of_states_mass_mₑ": 0.82, "effective_density_of_conduction_states_at_300_K_per_cm3": 1.9e+19, "conduction_bottom_at": "M", "distance_to_the_next_conduction_band_eV": 0.33, "hole_mass_mₑ": 1.5, "hole_masses_by_direction_mₑ": {"in the ab plane": 1.2, "along c": 3.0}, "hole_density_of_states_mass_mₑ": 5.9, "effective_density_of_valence_states_at_300_K_per_cm3": 3.6e+20, "valence_top_at": "near k = (0.1, 0, 0)", "distance_to_the_next_valence_band_eV": 0.0}, "structure": {"cell": {"a": 3.745, "c": 12.155}, "sites": [["Sn", "2b", "1/3", "2/3", 0], ["Se", "2a", 0, 0, 0.131], ["S", "2b", "1/3", "2/3", 0.3809]], "relaxed_in": "r²SCAN+rVV10", "starting_structure": "a calculated one from the Open Quantum Materials Database"}, "ground_state": {"method": "r²SCAN+rVV10", "program": "dft", "energy_above_hull_meV_per_atom": 13, "magnetic_order": "none"}, "notes_on_the_results": {"notes": ["The remaining notes are on the crystal's structure and ground state.", "The crystal's relaxation began in space group Cmc2_1 with 6 atoms in the primitive cell, and ended within 0.03 Å of the higher symmetry of space group P6_3mc.", "Another structure of this formula, one from OQMD in space group Pmn2_1, lies 8 meV per atom below the crystal.", "At its size, the gap in r²SCAN+rVV10 is typically 20 to 40% too narrow, by our tests, and can be under half the real one."]}, "run_times": {"this_property": ["r²SCAN+rVV10 single point with band energies, 3 runs (6 atoms, 72 k-points): from 7 s (bands at 48 k-points) to 9 s (bands at 30 k-points) on 4 vCPUs (AMD EPYC), summing to 23 s.", "r²SCAN+rVV10 single point with band energies, 4 runs (6 atoms, 72 k-points): from 7 s (bands at 194 k-points) to 10 s (bands at 320 k-points) on 16 vCPUs, summing to 35 s.", "BoltzTraP2, band interpolation and Boltzmann transport (6 atoms, 7 bands, 476 irreducible k-points): 36 s on 4 vCPUs (Intel Xeon).", "Together these used 13 vCPU-minutes."]}}